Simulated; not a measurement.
{"formula": "Co3Ir", "space_group": "Pm-3m", "property": "optical response and colour of a metal", "method": {"name": "r²SCAN", "program": "dft", "known_error": "In our tests on 21 metals, its reflectance near 633 nm missed the measured one by 4 percentage points in the median, but by 19 to 28 in copper, TiN and AuAl₂, and in an earlier test by 38 in VN."}, "notes": ["The spectrum is that of independent particles, without local fields or spin–orbit coupling. The free electrons' damping isn't calculated, but taken as 0.1 eV. The transitions between bands are smeared by 0.1 eV, and their lifetimes, which would smooth peaks and dips, are left out.", "A reflectance is a flat surface's at normal incidence, and the colour is that of its mirror reflection in daylight. They and ε are means over polarisations. The film is free-standing and has that mean ε, and the sunlight is AM1.5G. The sphere is far smaller than the wavelength, and a value for a range is a mean over photon energy.", "These are the figures of the magnetic order that is given, and can change much with that order. The plasma energy and colour can be far off if the moments are false.", "The lowest plasmon is taken as the first energy at which ε₁ rises through zero with an ε₂ under 2, or under 5 if that zero is sharp. The strongest peak of energy loss can lie far higher. Over 8 eV ε₁ often grazes zero, so the plasmon can be many eV wide, and another zero could have counted. Its energy hasn't been tested against measurement.", "The remaining notes are on the crystal's structure and ground state.", "r²SCAN puts the magnetic metals Cr, Fe and Co too low in energy beside many of their compounds, so one that has been made can seem unstable, most of all where that element is among its competing phases.", "The magnetic orders were compared without spin–orbit coupling, which is strong on Ir, and can change which is lowest.", "r²SCAN can give a metal moments that are too large, or that the real one lacks, and can choose the wrong order."], "values": {"unscreened_plasma_energy_of_free_electrons_eV": 6.85, "lowest_plasmon_eV": 21.93, "interband_onset_eV": null, "reflectance_percent": {"450 nm": 60, "550 nm": 66, "633 nm": 64, "650 nm": 65}, "permittivity_at_633_nm": {"ε1": -7.3, "ε2": 28}, "interband_ε2": {"0.5 eV": 54, "0.75 eV": 31, "1 eV": 29, "1.25 eV": 37, "1.5 eV": 38, "2 eV": 28, "3 eV": 18, "5 eV": 5.6}, "plasmonic_quality_−ε1/ε2_at_633_nm": 0.26, "colour_CIELAB": {"L*": 84, "a*": -2, "b*": 4, "C*": 4}, "sunlight_absorbed_by_an_opaque_piece_percent": 31, "daylight_through_a_10_nm_film_percent": 15, "absorption_of_a_small_sphere_in_water_um2_per_um3": {"400 to 700 nm": 11, "700 to 1350 nm": 3.8}, "mean_interband_ε2_from_800_to_2500_nm": 36}, "structure": {"cell": {"a": 3.639}, "sites": [["Co", "3c", 0, 0.5, 0.5], ["Ir", "1a", 0, 0, 0]], "relaxed_in": "r²SCAN", "starting_structure": "a calculated one from the Materials Project"}, "ground_state": {"method": "r²SCAN", "program": "dft", "energy_above_hull_meV_per_atom": 18, "magnetic_order": "ferromagnetic"}, "notes_on_the_results": {"notes": ["The mean ε₁ first rises through zero at 7.22 eV, but with an ε₂ of 3.3 that is too damped to count as a plasmon. With such a loss a zero counts only if its width is under a fifth of its energy, and this one's width is 3.30 eV. The lowest zero that is sharp, or has little loss, is the plasmon at 21.93 eV.", "Up to 8 eV, the mean ε₂ of the transitions between bands has local peaks of 40 at 1.4 eV and 4.8 at 7.7 eV. It is already over 1 at 0.3 eV, the lowest energy that is looked at, so no onset is given. A clear window, in which it stays under 1 just above the plasmon, is looked for only where the plasmon lies under 5 eV.", "The absorption of a small sphere of it in water has no strong, clear peak between 0.5 and 5 eV, but rises to 92 μm² per μm³ by 5 eV. The sphere's plasmon needs ε₁ near −3.5 and a small ε₂."]}, "run_times": {"this_property": ["r²SCAN single point with independent-particle optics (4 atoms, 4,394 k-points, 77 bands, k·p interpolation between the k-points, spin-polarised): 1.8 min on 4 vCPUs (AMD EPYC)."]}}